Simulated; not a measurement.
{"formula": "LaPd2Si2", "space_group": "I4/mmm", "property": "phonon-limited electrical resistivity", "method": {"name": "Harmonic phonons and their coupling to the electrons by linear response in r²SCAN, without spin–orbit coupling, and then the Boltzmann equation, whose result our own script scales to the converged plasma energy", "program": "dft", "known_error": "In our tests it gave 0.35 to 1.6 times the measured resistivities of 37 compounds, and typically 0.85 times."}, "notes": ["The mesh of phonons stands for a supercell 12 Å wide. The electrons' smearing of 0.4 eV, with which the phonons were calculated, can hide a weak charge-density wave. For the sums over the Fermi surface, the phonons and their coupling were interpolated onto a much denser mesh.", "The resistivity that is given without an axis is the inverse of the conductivity's mean over directions, the mean free path is a mean too, and the plasma energy a root mean square.", "In our tests on 20 superconductors, λ in r²SCAN was typically 1.5 times the value inferred from experiment."], "caution": "Some of these results are doubtful; see the notes after them.", "structure": {"cell": {"a": 4.293, "c": 9.927}, "sites": [["La", "2a", 0, 0, 0], ["Pd", "4d", 0, 0.5, 0.25], ["Si", "4e", 0, 0, 0.3786]], "relaxed_in": "r²SCAN", "starting_structure": "a calculated one from the Materials Project"}, "values": {"resistivity_300K_microohm_cm": 17, "resistivity_by_axis_300K_microohm_cm": {"a": 25, "c": 11}, "resistivity_rise_300K_percent_per_K": 0.36, "resistivity_77K_microohm_cm": 3.0, "resistivity_of_8nm_wire_along_best_of_three_axes_300K_microohm_cm": 18, "current_weighted_mean_free_path_300K_nm": 7.6, "drude_lifetime_300K_fs": 10, "electronic_thermal_conductivity_by_wiedemann_franz_300K_W_per_m_K": 42, "plasma_energy_eV": 5.2, "plasma_energy_by_axis_eV": {"a": 4.6, "c": 6.3}, "root_mean_square_fermi_speed_1e6_m_per_s": 0.66, "states_of_both_spins_at_fermi_level_per_eV_per_atom": 0.44, "electron_phonon_coupling_lambda": 0.41, "transport_electron_phonon_coupling": 0.43, "phonon_energy_below_which_half_of_the_transport_coupling_lies_meV": 12, "phonon_energy_below_which_half_of_the_resistivity_at_77K_lies_meV": 12}, "ground_state": {"method": "r²SCAN", "program": "dft", "energy_above_hull_meV_per_atom": 0, "magnetic_order": "none"}, "notes_on_the_results": {"notes": ["The density of states is averaged over much less than 0.1 eV, and a mean over that range differs from it.", "In μΩ cm, the resistivity is 1207 times the transport coupling, λ_tr, over the square of the plasma energy in eV, times 0.96 for how fully 300 K excites the phonons, and times 0.95 for the rest: the current favours the states that scatter least, and the bands change within kT of the Fermi level. The rise with temperature and the value at 77 K are by Ziman's formula, which at 77 K lay 10 to 80% above the full Boltzmann equation in our tests.", "The wire is a square one along c, the best of three directions at right angles, whose walls scatter every electron diffusely. Wires in other directions may differ: in our two tests on cubic metals, they gave up to 7% more in NiAl, and about twice as much in ReO₃.", "The mean free path isn't scaled to the converged plasma energy, and its convergence with the mesh for the Fermi surface wasn't checked. With an eighth of the points on the mesh for the Fermi surface, the resistivity comes out within 1%, and the wire's differs by 7%. The full mesh's density of states is within 3% of the converged one. The phonons' own mesh wasn't refined. At q = (0.5, 0, 0.5) in the reciprocal axes of the cell that is given, where a distortion would double the primitive cell, the phonons are merely interpolated, so an instability there could be missed."]}, "run_times": {"this_property": ["r²SCAN single point, 2 runs (5 atoms): 6 s (128 k-points) and 11 s (972 k-points) on 4 vCPUs (AMD EPYC).", "r²SCAN relaxation (5 atoms, 400 k-points, 4 steps): 11 s on 4 vCPUs (AMD EPYC).", "r²SCAN DFPT electron–phonon coupling with its ground state, Boltzmann resistivity and Eliashberg equations (5 atoms, 432 k-points, 16-point q-mesh, 8,192-point fine k- and q-mesh): 41 min on 16 vCPUs (AMD EPYC).", "Together these used 11 vCPU-hours."]}}